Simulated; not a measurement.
{"formula": "MgCd5As2Cl6", "space_group": "P-3m1", "property": "relaxed structure and formation energy", "method": {"name": "r²SCAN+rVV10", "program": "dft"}, "notes": ["A learned potential took the relaxation's first steps, and DFT finished it. No distortion of lower symmetry was looked for, except any that an order of spins or orbitals brings, so the crystal may be unstable against one.", "The hull is built from a list of measured and predicted phases of these elements, in the same method. Most of those were relaxed by a learned potential and then loosely by DFT, which in a few left the potential's cell as it was.", "A label such as Cd1 counts that element's sites, in the structure's order.", "The formation energy is relative to hcp Mg, hcp Cd, grey As and Cl₂ molecules.", "Our list of phases has no other structure of this formula, so none was compared.", "The gap in r²SCAN+rVV10 is typically 20 to 30% too narrow, by our tests."], "values": {"formation_energy_eV_per_atom": -1.118, "energy_above_hull_meV_per_atom": 27, "cohesive_energy_eV_per_atom": 2.72, "band_gap_eV": 2.18, "gap_is_direct": false, "least_direct_gap_eV": 2.3, "density_g_per_cm3": 4.36, "volume_Å3_per_atom": 25.83, "magnetic_order": "none", "dimensions_of_bonding": 3, "is_polar": false, "nearest_neighbours_Å": {"Cd–As": 2.49, "Mg–Cl": 2.56}, "neighbours": {"Mg": "6 Cl at 2.56 Å [MgCl₆ octahedron, angles 87 to 93°]", "Cd1": "1 As at 2.53 Å and 3 Cl at 2.60 Å [CdAsCl₃ tetrahedron, angles 97 to 120°]", "Cd2": "2 As at 2.49 Å (180° apart) and 4 Cl at 3.13 Å", "As": "4 Cd (3 at 2.49 and 1 at 2.53 Å)", "Cl": "1 Mg at 2.56 Å and 3 Cd (1 at 2.60 and 2 at 3.13 Å)"}, "shortest_distances_of_other_pairs_Å": {"Cd–Cd": 3.81}, "lowest_mixture_of_other_formulas": [{"formula": "CdCl2", "space_group": "R-3m", "share_of_atoms": 0.429, "formation_energy_eV_per_atom": -1.429, "structure_is_from": "the Materials Project"}, {"formula": "Cd3As2", "space_group": "I4_1/acd", "share_of_atoms": 0.357, "formation_energy_eV_per_atom": -0.152, "structure_is_from": "the Materials Project"}, {"formula": "MgCl2", "space_group": "R-3m", "share_of_atoms": 0.214, "formation_energy_eV_per_atom": -2.229, "structure_is_from": "the Materials Project"}], "energy_above_that_mixture_meV_per_atom": 27}, "structure": {"cell": {"a": 7.618, "c": 7.194}, "sites": [["Mg", "1a", 0, 0, 0], ["Cd", "2d", "1/3", "2/3", 0.0141], ["Cd", "3f", 0.5, 0, 0.5], ["As", "2d", "1/3", "2/3", 0.6629], ["Cl", "6i", 0.1626, 0.8374, 0.1937]], "relaxed_in": "r²SCAN+rVV10", "before_relaxation": {"source": "a calculated one, made by putting other elements into a structure from the Materials Project or the Crystallography Open Database and relaxing it with the learned potential PET-OMat", "space_group": "P-3m1", "cell": {"a": 7.8, "c": 7.324}, "sites": [["Mg", "1a", 0, 0, 0], ["Cd", "2d", "1/3", "2/3", 0.0094], ["Cd", "3f", 0.5, 0, 0.5], ["As", "2d", "1/3", "2/3", 0.6585], ["Cl", "6i", 0.1633, 0.8367, 0.1878]]}}, "notes_on_the_results": {"notes": ["Through its 6 Cl, Mg shares corners with 18 Cd. Through its 1 As and 3 Cl, Cd1 shares edges with 3 Cd, and corners with 3 Mg and 3 Cd (Cd–As–Cd 118°). Through its 2 As and 4 Cl, Cd2 shares edges with 6 Cd, and corners with 4 Mg and 2 Cd (Cd–As–Cd 118°).", "No moments survive from a start with parallel spins.", "The band gap is indirect, from L to Γ. The least direct gap lies at Γ."], "on_the_method": {"known_error": "On compounds with a large volume per atom in our tests, it missed measured formation enthalpies by 0.06 eV per atom and volumes by 1.7% on average. Its competing phases and elements may have used any of our builds. Put on one zero, their energies agreed within 0.13 meV per atom in nine of ten, but about one magnetic run in fifty ended in another state."}}, "run_times": {"relaxation_and_ground_state": ["r²SCAN+rVV10 single point (14 atoms, 36 k-points, spin-polarised): 9 s on 16 vCPUs (AMD EPYC).", "r²SCAN+rVV10 single point (14 atoms, 150 k-points): 20 s on 4 vCPUs (Intel Xeon 6975P-C).", "r²SCAN+rVV10 relaxation (14 atoms, 36 k-points, 6 steps): 21 s on 4 vCPUs (Intel Xeon 6975P-C).", "r²SCAN+rVV10 single point with band energies, 2 runs (14 atoms, 36 k-points): 20 s (bands at 19 k-points) and 37 s (bands at 40 k-points) on 4 vCPUs (Intel Xeon 6975P-C).", "Together these used 8.9 vCPU-minutes."]}}